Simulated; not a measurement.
{"material": "amorphous SiO₂/largely crystalline HfO₂ with an oxide layer of 50% Lu and 50% Ti", "family": "dipole layers between amorphous silica and largely crystalline hafnia", "design": {"dopant": "Lu", "codopant": "Ti", "share": 50}, "added_cations_1e14_per_cm2": {"Lu": 3.63, "Ti": 3.63}, "method": "Learned potentials made this structure. NEP89 quenched the two films, and PET-MAD relaxed them, and then, with every mass set to 25 u, melted the middle of the stack at 5000 K, held it at 3200 K for 4.5 ps, cooled it to 1400 K in 9 ps and then to 100 K, and relaxed it. r²SCAN at 500 eV (PAW, Γ point, dipole correction) then relaxed it for up to 12 steps, towards 0.12 eV/Å. Atoms tagged 0 stayed where the potentials put them, and those tagged 2 moved as one body. The undoped stacks' and crystalline oxides' values were calculated beforehand in the DFT code, with the same PAW files. A threshold shift is the vacuum step of a blank, which is the same stack with a layer of HfO₂, less this stack's.", "check_against_measurements": "This method missed its check: for six elements, differences between mean shifts were 0.32 V off, where 0.25 was allowed and predicting no change gives 0.44. That supports a large change's direction, and not its size. The other quantities are unchecked. No measured shift was compared for Lu. Measured with Ti alone, in other stacks: about +0.25 V for 1 nm of its oxide (Maeng et al., Applied Physics Letters 96, 082905, 2010).", "limits": "There is no silicon channel, gate metal or fixed charge, and the layer was put at the interface by hand. The potentials have no explicit long-range electrostatics. PET-MAD's energies favour large dipoles more than r²SCAN's do, so it probably exaggerates differences between layers. The slab's free faces can set its gap. The melt's height is fixed by an assumed volume for each oxide, which the added thickness mostly repeats.", "note": "This is one small glass. Its step scatters from glass to glass by 0.6 to 1.2 V, depending on the layer, so only the mean of many is a prediction. A state's shares are as the DFT code divides it among the atoms, and another division would give other shares.", "zero_of_the_shifts": "The blank only adds HfO₂ to HfO₂, which should shift nothing, yet its vacuum step lies 0.26 ± 0.05 V from that of the stack with no layer, for an unknown cause. So the zero of these shifts is unsure by about that much, and those from the blank were mostly more negative than the measured ones. This layer's mean shift is negative from the blank and positive from the stack with no layer, so the calculation doesn't show which way it moves a threshold.", "threshold_shift_of_all_cells_V": {"mean": -0.128, "standard_error": 0.069, "cells": 127, "mean_from_the_stack_with_no_layer": 0.135}, "r2SCAN": {"vacuum_step_hafnia_less_silica_eV": -1.459, "slab_gap_eV": 2.572, "highest_filled_state_shares": {"Si": 0.02, "O": 0.9, "Hf": 0.0, "Lu": 0.07, "Ti": 0.01}, "lowest_empty_state_shares": {"Si": 0.01, "O": 0.2, "Hf": 0.0, "Lu": 0.0, "Ti": 0.78}, "threshold_shift_V": -0.014, "largest_force_left_eV_per_angstrom": 0.089, "dopants": {"Lu": {"effective_coordination_number": 4.78, "oxygen_bond_angstrom": 2.169, "share_of_its_oxygens_on_Si": 0.29, "share_of_its_oxygens_on_Hf": 0.47}, "Ti": {"effective_coordination_number": 3.66, "oxygen_bond_angstrom": 1.811, "share_of_its_oxygens_on_Si": 0.43, "share_of_its_oxygens_on_Hf": 0.21}}, "Si_O_Si_bridges": 43, "oxygens_on_one_Si": 10, "O_O_bonds": 0}, "structure_from_the_learned_potentials": {"cell_angstrom": [10.5, 10.5, 29.0], "elements": "Si Si O O O O O Si O O Si O O O Si O O O Si O O Si Si O O O O Si O O O O Si O Si O Si O Si O O O O O Si O Si Si Si O O Si Si O O O O O O Si O O O O O Si O Si Si O Si O O O O Hf O Hf Hf Hf O O O O O O Hf Hf Hf O O O Hf Hf Hf O O O O O Hf O O O O Hf Hf O O Hf O Hf O O O Hf Hf O O O Hf Hf O O Hf O Hf Hf O Hf O Hf O O O O O O O O O O O O O O O O Lu Ti Ti O O O O Lu Lu Lu O O Ti O O Ti O O", "tags": "0001110101000000110010010001101100011110110111111000000001011011000101102221221221121121121221121121222211112222121212121211112221221111111122221111111111111111111111", "positions_angstrom": [[7.484, 8.54, 6.208], [7.099, 0.85, 6.197], [1.597, 6.34, 5.866], [4.237, 9.292, 19.31], [4.019, 6.586, 11.42], [6.933, 2.364, 10.986], [4.735, 9.194, 8.875], [1.142, 7.872, 10.959], [6.748, 2.186, 5.33], [0.427, 0.107, 11.568], [2.865, 2.581, 6.333], [6.34, 3.605, 7.441], [8.898, 7.745, 6.255], [1.711, 3.65, 5.896], [1.023, 4.974, 6.508], [5.766, 0.5, 7.096], [2.893, 4.475, 12.608], [8.072, 4.367, 12.071], [5.43, 6.338, 5.972], [4.28, 2.982, 5.693], [5.658, 0.333, 11.984], [6.027, 9.98, 8.347], [9.657, 0.68, 8.027], [9.748, 2.468, 11.301], [5.428, 6.012, 7.587], [2.886, 7.628, 7.823], [1.308, 4.886, 8.11], [3.967, 4.917, 11.539], [1.228, 6.364, 10.416], [9.919, 5.189, 6.316], [6.667, 0.283, 9.546], [10.432, 3.994, 13.255], [6.574, 5.019, 8.224], [10.076, 2.051, 8.821], [5.82, 3.424, 5.9], [1.577, 2.902, 10.16], [6.918, 0.752, 11.054], [5.45, 4.396, 12.023], [10.2, 5.047, 14.582], [6.456, 7.503, 5.542], [3.756, 1.605, 10.582], [9.976, 4.561, 9.771], [7.07, 8.876, 7.756], [3.909, 0.76, 17.78], [6.762, 3.971, 11.208], [6.661, 4.749, 9.791], [9.164, 3.26, 12.567], [4.118, 0.922, 12.065], [9.652, 9.934, 10.818], [3.097, 2.569, 7.933], [2.08, 8.963, 5.737], [1.762, 10.338, 6.567], [2.645, 7.499, 6.218], [8.332, 1.097, 7.217], [2.472, 10.2, 8.011], [7.482, 9.965, 5.396], [10.321, 6.966, 8.266], [2.371, 8.679, 10.158], [4.007, 6.961, 5.529], [0.441, 5.727, 9.179], [3.249, 10.043, 12.404], [2.395, 1.121, 5.812], [9.512, 10.109, 9.212], [3.788, 4.206, 10.036], [0.201, 0.15, 6.896], [9.241, 6.435, 7.145], [7.943, 5.784, 7.836], [10.493, 3.022, 9.996], [3.154, 8.936, 8.745], [10.096, 8.352, 10.912], [3.085, 2.798, 9.604], [5.884, 4.93, 5.244], [5.644, 4.268, 21.739], [5.646, 7.769, 21.733], [8.171, 0.775, 21.934], [0.457, 7.702, 19.594], [8.168, 7.773, 21.93], [4.387, 0.768, 23.317], [5.262, 0.668, 19.5], [9.637, 4.271, 23.329], [2.917, 7.765, 21.924], [6.828, 7.847, 14.964], [4.341, 6.124, 19.677], [0.397, 0.781, 21.735], [9.768, 5.799, 19.366], [1.7, 6.028, 20.095], [4.389, 4.266, 23.322], [8.03, 2.295, 18.413], [3.18, 9.269, 17.362], [5.677, 2.52, 23.696], [8.972, 2.044, 16.571], [0.393, 4.269, 21.746], [9.637, 7.772, 23.318], [8.144, 6.217, 18.283], [0.497, 4.274, 19.665], [3.238, 2.514, 23.751], [1.202, 9.589, 20.015], [9.654, 2.829, 19.439], [0.429, 9.523, 23.68], [3.95, 1.796, 13.409], [1.806, 9.519, 22.212], [0.395, 7.767, 21.735], [2.921, 0.772, 21.926], [3.238, 9.516, 23.738], [7.247, 4.263, 18.176], [0.388, 0.942, 19.596], [5.573, 4.249, 19.505], [6.836, 6.046, 20.082], [8.488, 6.027, 23.75], [9.641, 0.773, 23.32], [5.648, 0.779, 21.737], [1.801, 2.519, 22.225], [1.706, 4.349, 18.085], [5.677, 9.52, 23.684], [4.347, 2.504, 19.58], [7.053, 6.021, 22.222], [2.922, 2.61, 17.983], [8.169, 4.272, 21.942], [1.148, 1.299, 14.102], [3.239, 6.022, 23.748], [5.543, 7.786, 19.672], [7.056, 9.523, 22.221], [1.671, 2.524, 20.103], [8.737, 4.483, 15.16], [7.944, 9.508, 18.14], [6.8, 2.486, 20.069], [4.386, 7.766, 23.312], [1.801, 6.016, 22.224], [8.49, 9.522, 23.748], [2.992, 5.96, 18.23], [0.428, 6.023, 23.696], [7.053, 2.523, 22.227], [1.821, 7.73, 18.108], [6.306, 2.493, 15.633], [6.724, 9.528, 20.087], [9.114, 8.177, 19.073], [6.691, 7.789, 17.992], [9.002, 6.724, 16.692], [9.061, 0.475, 18.993], [1.92, 9.807, 16.041], [8.489, 2.521, 23.756], [5.677, 6.02, 23.689], [0.429, 2.518, 23.699], [2.918, 4.268, 21.94], [4.266, 4.343, 17.909], [8.472, 2.195, 13.587], [3.111, 2.635, 15.988], [1.016, 4.628, 15.39], [4.622, 1.309, 15.451], [7.995, 2.844, 15.241], [1.157, 10.234, 13.209], [4.758, 9.627, 15.934], [10.358, 9.541, 14.154], [4.073, 7.3, 16.99], [4.165, 7.7, 13.975], [8.963, 7.97, 15.025], [0.15, 0.473, 15.98], [2.103, 3.3, 14.129], [6.655, 0.722, 18.04], [1.188, 1.31, 17.817], [3.537, 8.062, 12.392], [8.256, 10.424, 11.509], [1.688, 8.01, 12.497], [5.194, 7.924, 15.504], [8.984, 9.656, 16.49], [10.021, 6.52, 14.04]]}, "structure_after_r2SCAN": {"cell_angstrom": [10.5, 10.5, 29.0], "elements": "Si Si O O O O O Si O O Si O O O Si O O O Si O O Si Si O O O O Si O O O O Si O Si O Si O Si O O O O O Si O Si Si Si O O Si Si O O O O O O Si O O O O O Si O Si Si O Si O O O O Hf O Hf Hf Hf O O O O O O Hf Hf Hf O O O Hf Hf Hf O O O O O Hf O O O O Hf Hf O O Hf O Hf O O O Hf Hf O O O Hf Hf O O Hf O Hf Hf O Hf O Hf O O O O O O O O O O O O O O O O Lu Ti Ti O O O O Lu Lu Lu O O Ti O O Ti O O", "tags": "0001110101000000110010010001101100011110110111111000000001011011000101102221221221121121121221121121222211112222121212121211112221221111111122221111111111111111111111", "positions_angstrom": [[7.484, 8.54, 6.208], [7.099, 0.85, 6.197], [1.597, 6.34, 5.866], [4.647, 9.962, 19.185], [4.201, 6.77, 11.243], [6.926, 2.38, 11.063], [4.735, 9.194, 8.875], [1.205, 7.874, 11.02], [6.748, 2.186, 5.33], [0.443, 0.317, 11.446], [2.865, 2.581, 6.333], [6.34, 3.605, 7.441], [8.898, 7.745, 6.255], [1.711, 3.65, 5.896], [1.023, 4.974, 6.508], [5.766, 0.5, 7.096], [2.91, 4.826, 12.457], [8.052, 4.474, 12.036], [5.43, 6.338, 5.972], [4.28, 2.982, 5.693], [5.631, 0.314, 11.914], [6.027, 9.98, 8.347], [9.657, 0.68, 8.027], [9.783, 2.6, 11.325], [5.428, 6.012, 7.587], [2.886, 7.628, 7.823], [1.308, 4.886, 8.11], [4.035, 5.119, 11.396], [1.242, 6.397, 10.398], [9.919, 5.189, 6.316], [6.686, 0.307, 9.527], [10.481, 4.457, 13.048], [6.574, 5.019, 8.224], [10.076, 2.051, 8.821], [5.82, 3.424, 5.9], [1.601, 2.965, 10.14], [6.93, 0.766, 11.04], [5.434, 4.48, 11.971], [10.216, 5.583, 14.31], [6.456, 7.503, 5.542], [3.841, 1.75, 10.517], [9.972, 4.584, 9.736], [7.07, 8.876, 7.756], [4.268, 1.434, 17.663], [6.758, 3.998, 11.21], [6.667, 4.724, 9.774], [9.268, 3.517, 12.535], [4.17, 1.088, 11.999], [9.698, 10.002, 10.811], [3.097, 2.569, 7.933], [2.08, 8.963, 5.737], [1.762, 10.338, 6.567], [2.645, 7.499, 6.218], [8.332, 1.097, 7.217], [2.472, 10.2, 8.011], [7.482, 9.965, 5.396], [10.321, 6.966, 8.266], [2.416, 8.71, 10.185], [4.007, 6.961, 5.529], [0.45, 5.745, 9.176], [3.158, 10.312, 12.331], [2.395, 1.121, 5.812], [9.507, 10.096, 9.202], [3.788, 4.345, 9.935], [0.201, 0.15, 6.896], [9.241, 6.435, 7.145], [7.943, 5.784, 7.836], [10.511, 3.054, 9.974], [3.154, 8.936, 8.745], [10.199, 8.452, 11.001], [3.107, 2.906, 9.566], [5.884, 4.93, 5.244], [6.036, 4.984, 21.659], [6.039, 8.484, 21.652], [8.564, 1.491, 21.853], [0.863, 8.401, 19.517], [8.561, 8.489, 21.85], [4.78, 1.484, 23.236], [5.636, 1.358, 19.408], [10.03, 4.987, 23.248], [3.31, 8.481, 21.843], [7.083, 8.399, 14.899], [4.749, 6.821, 19.564], [0.789, 1.497, 21.655], [10.168, 6.503, 19.295], [2.107, 6.716, 20.013], [4.781, 4.982, 23.242], [8.434, 2.99, 18.4], [3.561, 9.914, 17.273], [6.07, 3.236, 23.616], [9.256, 2.723, 16.544], [0.786, 4.984, 21.665], [10.03, 8.487, 23.237], [8.544, 6.906, 18.203], [0.894, 4.981, 19.582], [3.63, 3.23, 23.671], [1.608, 10.296, 19.93], [10.049, 3.521, 19.421], [0.822, 10.239, 23.599], [4.094, 2.046, 13.282], [2.198, 10.235, 22.132], [0.788, 8.483, 21.654], [3.314, 1.487, 21.846], [3.631, 10.232, 23.657], [7.627, 4.945, 18.114], [0.783, 1.651, 19.514], [5.957, 4.939, 19.412], [7.238, 6.748, 20.012], [8.88, 6.742, 23.67], [10.033, 1.488, 23.24], [6.041, 1.494, 21.657], [2.194, 3.234, 22.145], [2.069, 5.052, 17.967], [6.07, 10.235, 23.604], [4.736, 3.182, 19.472], [7.446, 6.737, 22.141], [3.273, 3.29, 17.881], [8.562, 4.988, 21.862], [1.217, 1.871, 13.956], [3.632, 6.737, 23.668], [5.962, 8.472, 19.603], [7.449, 10.239, 22.14], [2.082, 3.236, 20.007], [8.763, 5.038, 14.912], [8.314, 10.213, 18.071], [7.173, 3.194, 20.011], [4.779, 8.482, 23.231], [2.194, 6.732, 22.144], [8.883, 10.238, 23.668], [3.384, 6.631, 18.137], [0.82, 6.739, 23.616], [7.446, 3.238, 22.147], [2.231, 8.41, 18.041], [6.468, 3.03, 15.518], [7.118, 10.227, 20.012], [9.55, 8.866, 18.912], [7.114, 8.472, 17.938], [9.387, 7.237, 16.558], [9.467, 1.154, 18.906], [2.239, 10.552, 16.077], [8.882, 3.237, 23.675], [6.07, 6.736, 23.608], [0.822, 3.234, 23.618], [3.31, 4.983, 21.859], [4.639, 5.012, 17.82], [8.737, 2.504, 13.691], [3.336, 3.295, 15.866], [1.019, 5.226, 15.176], [4.786, 1.866, 15.331], [8.169, 3.369, 15.204], [1.311, 10.798, 13.063], [5.008, 10.204, 15.744], [10.776, 9.945, 14.155], [4.42, 7.906, 16.829], [4.445, 8.099, 13.749], [9.222, 8.516, 14.946], [0.421, 1.116, 15.907], [2.159, 3.844, 14.088], [7.04, 1.425, 17.988], [1.504, 2.054, 17.724], [3.658, 8.252, 12.193], [8.284, 10.468, 11.508], [1.904, 7.937, 12.484], [5.415, 8.49, 15.281], [9.261, 10.291, 16.367], [10.012, 7.039, 13.727]]}, "run_times": ["melt and quench of 2 cells with the learned potential PET-MAD, 64 runs (166 atoms): 2,174 to 5,168 s each on 4 vCPUs (AMD EPYC, Intel Xeon).", "r²SCAN relaxation, 128 runs (166 atoms): 127 to 1,199 s each on 16 vCPUs (AMD EPYC, Intel Xeon).", "HSE06 single point, 3 runs (166 atoms): 508 to 997 s each on 16 vCPUs (AMD EPYC, Intel Xeon)."]}